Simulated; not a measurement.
{"material": "amorphous Al₅₄La₃₁Si₁₅ oxide", "nominal_atomic_percent": {"Al": 20.97, "La": 12.04, "O": 61.17, "Si": 5.83}, "how_its_cells_were_made": "The learned potential PET-MAD-S 1.6 cooled 6 melts of about 101 atoms (starting temperature 3400 to 3900 K) at 75 to 86 K/ps, with its pressure corrected to DFT's, to 45% of their starting temperature, and then to 300 K in a few ps. VASP, in r²SCAN+rVV10 without spin, then relaxed each glass's atoms and volume at 0 K. Springs kept the hot anions from pairing. So fast a quench leaves more disorder than a real glass has, and the composition may really crystallise or unmix.", "cell": "Number 4 of 6. One cell's values scatter about the glass's.", "atoms_in_the_cell": {"Al": 21, "La": 13, "O": 63, "Si": 6}, "structure": {"method": "A learned potential's quench, last relaxed in r²SCAN+rVV10 by our DFT code.", "cubic_cell_side_angstrom": 11.221, "positions_angstrom": {"Al": [[7.98, 8.1, 9.44], [9.93, 6.12, 7.44], [1.55, 5.36, 3.04], [1.92, 9.47, 10.81], [7.69, 9.48, 6.7], [8.92, 2.52, 5.01], [8.03, 6.8, 2.6], [6.67, 3.14, 0.86], [0.33, 5.45, 9.87], [8.72, 4.89, 0.02], [6.87, 1.43, 3.29], [2.46, 9.95, 6.5], [6.79, 3.8, 9.36], [3.41, 1.24, 7.97], [6.24, 6.31, 0.23], [3.09, 7.45, 0.89], [4.47, 3.8, 6.99], [4.11, 4.89, 1.29], [0.2, 2.53, 3.73], [5.35, 10.52, 4.96], [10.0, 5.45, 4.31]], "La": [[11.0, 0.41, 6.84], [3.53, 2.18, 4.01], [1.15, 4.05, 6.45], [4.33, 1.06, 0.17], [9.98, 8.61, 4.83], [7.46, 9.8, 1.16], [2.08, 10.07, 3.24], [2.96, 6.67, 8.53], [4.86, 9.29, 9.22], [7.06, 0.66, 8.66], [10.73, 7.79, 1.12], [6.71, 6.2, 6.58], [10.25, 2.1, 11.08]], "O": [[3.81, 2.25, 6.55], [8.97, 4.63, 7.18], [3.52, 3.47, 0.42], [8.64, 6.26, 1.05], [6.15, 2.6, 10.44], [6.4, 10.57, 6.34], [5.95, 3.96, 7.88], [8.75, 7.04, 8.29], [10.66, 1.66, 2.32], [5.88, 9.35, 3.68], [0.27, 5.71, 8.12], [3.03, 0.65, 2.44], [5.98, 4.72, 1.17], [10.75, 10.29, 3.09], [5.51, 0.85, 4.2], [8.41, 3.35, 0.8], [3.04, 4.7, 7.37], [7.33, 9.41, 8.44], [2.99, 8.1, 10.43], [2.09, 0.21, 7.45], [3.96, 8.34, 2.23], [9.51, 11.05, 0.5], [0.32, 9.92, 10.35], [6.05, 1.83, 1.8], [9.66, 0.16, 9.16], [4.19, 4.48, 3.05], [1.2, 2.35, 11.03], [9.15, 8.91, 10.5], [7.76, 8.04, 5.75], [1.37, 3.64, 3.09], [6.26, 10.82, 10.76], [10.46, 6.36, 5.77], [10.26, 3.7, 4.63], [2.48, 5.95, 1.68], [2.5, 5.66, 4.59], [1.22, 1.98, 5.1], [8.35, 2.9, 9.09], [10.84, 2.79, 7.9], [4.83, 0.4, 8.53], [9.96, 1.13, 4.58], [0.43, 6.98, 10.59], [4.91, 4.67, 5.51], [8.23, 0.27, 2.85], [8.36, 5.85, 3.98], [2.99, 8.78, 7.64], [11.17, 6.15, 3.14], [3.14, 2.39, 9.3], [6.38, 7.31, 2.09], [10.23, 4.53, 10.49], [5.25, 7.05, 8.02], [4.45, 6.36, 0.26], [6.71, 7.85, 10.65], [1.91, 4.71, 9.97], [3.61, 10.29, 5.18], [7.27, 5.25, 10.22], [7.57, 2.78, 4.07], [4.92, 6.88, 4.26], [1.69, 8.76, 1.25], [8.86, 8.35, 2.67], [3.15, 10.63, 10.56], [8.68, 2.06, 6.7], [9.31, 10.11, 6.42], [0.94, 9.73, 5.57]], "Si": [[9.99, 10.32, 10.34], [5.26, 8.0, 3.1], [4.1, 5.45, 4.34], [9.86, 0.42, 3.06], [9.26, 3.15, 7.76], [2.39, 3.26, 10.46]]}}, "density": {"method": "The volume that VASP's r²SCAN+rVV10 gave after the learned potential's quench.", "known_error": "It was 4% from the measured density (root mean square) in 45 oxide glasses and dense films.", "g_per_cm3": 4.17}, "thermal_conductivity": {"method": "Calculated by the harmonic theory of Allen and Feldman, in r²SCAN+rVV10 without spin, by our plane-wave PAW DFT code. That relaxed the cell's atoms again at its volume, to 0.003 eV/Å, and found its force constants by perturbation theory, at 500 eV and Γ. They were interpolated to 4×4×4 wavevectors, with the long-ranged forces of the Born charges. A mode's diffusivity sums its couplings to the others by the heat flux, and we gave that sum's delta function a Gaussian's standard deviation of 1.2 meV, which is four spacings of the lower half of the modes. The modes have Bose–Einstein statistics, and the structure is frozen at every temperature. Anharmonicity, the long free paths of sound waves, any electrons' heat and a film's interfaces are left out.", "known_error": "It usually reads low, and it failed its check on films. For about 55 bulk oxide glasses at room temperature, it gave a median 0.8 of the measured value, and 0.65 to 1.1 for eight in ten. About a quarter of those were measured as diffusivities, which we multiplied by our own heat capacities. For 19 oxide and nitride films the median was 0.8 too, but that range was 0.5 to 1.6, and it predicted the changes between one laboratory's films no better than assuming none. In–Zn and In–Ga–Zn oxides read 0.45 to 0.75, and no oxide of Hf or Zr could be checked. Other temperatures are nearly unchecked, and the cold values can be much lower still, as Si₃N₄'s was at 100 K.", "at_300_k_w_per_m_k": 0.802, "along_x_y_and_z_at_300_k_w_per_m_k": [0.826, 0.81, 0.769], "by_temperature_w_per_m_k": {"100 K": 0.391, "150 K": 0.552, "200 K": 0.665, "250 K": 0.745, "300 K": 0.802, "400 K": 0.875, "500 K": 0.917, "600 K": 0.944}}, "dielectric_response": {"method": "Perturbation theory in r²SCAN+rVV10 by our DFT code, on a shifted 2×2×2 mesh, with the ions' part from the harmonic modes at Γ. One soft mode can dominate that part in a cell.", "known_error": "These weren't themselves checked against measurements. In 356 oxide cells both constants were a median 2% above those of a method in VASP, whose static constant erred by about 25% against measured oxides. That one was 1.6 to 1.8 times too high for five of nine films with much La or Zr, and only 0.4 to 0.6 of the four highest measured constants, those of Nb₂O₅, SrTa₂O₆, LaLuO₃ and a bismuth borate.", "electronic_dielectric_constant": 3.13, "static_dielectric_constant": 13.8, "mean_born_charges_e": {"Al": 2.68, "La": 3.95, "O": -2.01, "Si": 3.13}}, "run_times": ["r²SCAN+rVV10 relaxation, perturbation theory with a field and Allen–Feldman sums in our DFT code (103 atoms): 559 s on 16 vCPUs (AMD EPYC)."]}